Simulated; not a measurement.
{"formula": "NaCrSi2O6", "space_group": "C2/c", "property": "relaxed structure and ground state", "method": {"name": "LDA", "program": "dft", "in_general": "The crystal is relaxed with density functional theory in a plane-wave PAW code, using LDA, the local density approximation, with spin. DFT starts from a learned potential's guess (PET-MAD or PET-OMat) where that lies near the starting structure, and from the starting structure too where the guess goes far. A few collinear magnetic orders are tried wherever a moment survives, and the relaxation keeps the starting symmetry unless such an order lowers it. All this is at 0 K, for perfectly ordered crystals, without zero-point energy, spin–orbit coupling, a Hubbard U or long-range dispersion forces.", "caveats": ["Its PAW files were made for PBE, and in tests two programs' LDA formation energies typically differed by 0.01 eV per atom, and by 0.02 in oxides."]}, "values": {"volume_Å3_per_atom": 10.11, "density_g_per_cm3": 3.73, "formation_energy_eV_per_atom": -2.759, "band_gap_eV": 1.89, "least_direct_gap_eV": 1.89, "magnetic_order": "antiferromagnetic", "net_spin_moment_μB_per_formula_unit": 0.0, "largest_atomic_spin_moment_μB": 2.27}, "structure": {"cell": {"a": 9.501, "b": 8.573, "c": 5.211, "beta": 107.63}, "sites": [["Na", "4e", 0, 0.2008, 0.25], ["Cr", "4e", 0, 0.5886, 0.25], ["Si", "8f", 0.2067, 0.0935, 0.7668], ["O", "8f", 0.1133, 0.4187, 0.1367], ["O", "8f", 0.1386, 0.2635, 0.6946], ["O", "8f", 0.1443, 0.0099, 0.991]], "relaxed_in": "LDA", "starting_structure": "a measured one from the Crystallography Open Database", "before_relaxation": {"space_group": "C2/c", "cell": {"a": 9.572, "b": 8.709, "c": 5.268, "beta": 107.5}, "sites": [["Na", "4e", 0, 0.2001, 0.25], ["Cr", "4e", 0, 0.5923, 0.25], ["Si", "8f", 0.2074, 0.0918, 0.7657], ["O", "8f", 0.1137, 0.4216, 0.1366], ["O", "8f", 0.1395, 0.2589, 0.6967], ["O", "8f", 0.1471, 0.0095, 0.9908]]}}, "measured": ["Measured at an unlisted temperature: a = 9.572 Å, b = 8.709 Å, c = 5.268 Å and β = 107.50° (Origlieri et al., American Mineralogist 88, 1025, 2003; COD 9003044). The relaxed volume is 3.4% smaller. In the measured cell, the relaxed fractional coordinates put every atom within 0.05 Å of its measured place."], "notes_on_the_results": {"notes": ["Relaxed NaCrSi₂O₆: space group C2/c, 20 atoms in the primitive cell, 10.11 Å³ per atom, 3.73 g/cm³", "Neighbours: Na has 8 O (6 at 2.32 to 2.38 and 2 at 2.74 Å). Cr has 6 O (2 at 1.91, 2 at 1.98 and 2 at 2.00 Å) [CrO₆ octahedron, angles 81 to 97°]. Si has 4 O (1 at 1.59, 2 at 1.63 and 1 at 1.64 Å) [SiO₄ tetrahedron, angles 106 to 116°]. O1 has 1 Si at 1.63 Å, 2 Cr at 1.98 and 2.00 Å and 1 Na at 2.32 Å. O2 has 1 Si at 1.59 Å, 1 Cr at 1.91 Å (Si–O–Cr 145°) and 1 Na at 2.35 Å. O3 has 2 Si at 1.63 and 1.64 Å (139° apart) and 2 Na at 2.38 and 2.74 Å. The shortest Na–Si distance is 2.96 Å, Cr–Cr 3.02 Å, Si–Si 3.06 Å, Cr–Si 3.14 Å and Na–Cr 3.17 Å.", "Formation energy: −2.759 eV per atom, from bcc Na (space group Im-3m), bcc Cr (space group Im-3m), Si (space group Fd-3m) and O₂ molecules.", "Magnetism: antiferromagnetic, with no net moment. Spins are opposed in all of the Cr–Cr pairs at 3.02 Å. The spins form alternating (001) layers, 2.5 Å apart. The moments within atomic spheres, whose radii are about 0.4 of each atom's shortest bond and so grow with it, are Cr ±2.27 μB.", "This is the lowest state found from 11 collinear starts. On the structure relaxed from parallel spins, rougher runs with fewer k-points give the states these energies in meV per Cr, by the share of Cr–Cr pairs that are opposed: this order (all at 3.04 Å and all at 5.41 Å), −4.9; all at 3.04 Å and half at 5.41 Å, −3.7; all at 3.04 Å and none at 5.41 Å, −2.9; half at 3.04 Å and half at 5.41 Å, −2.7; parallel, 0. With each relaxed and with the full k-points, this state lies 7.9 meV per Cr below parallel spins. The list leaves out further states, from −2.0 up.", "Band gap (LDA): 1.89 eV, direct, at a point near k = (0.13, 0, 0.42). The valence bands are as high at the zone-boundary point k = (0, 0, 0.5), to within 0.01 eV. Here k is in the reciprocal axes of the conventional cell."]}, "run_times": {"this_calculation": ["LDA single point, 10 runs: from 5 s (20 atoms, 36 k-points, light settings) to 24 s (20 atoms, 36 k-points, spin-polarised, light settings) on 4 vCPUs, summing to 2.4 min.", "LDA single point, 8 runs (spin-polarised): from 5 s (40 atoms, 24 k-points, light settings) to 13 s (20 atoms, 196 k-points) on 16 vCPUs, summing to 68 s.", "LDA relaxation, 2 runs (20 atoms, 48 k-points, spin-polarised, 6 steps): 6 to 8 s each on 16 vCPUs (AMD EPYC).", "LDA single point with band energies, 3 runs (20 atoms, 196 k-points, spin-polarised): from 14 s (bands at 32 k-points) to 29 s (bands at 17 k-points) on 16 vCPUs (AMD EPYC), summing to 64 s.", "Together these used 48 vCPU-minutes."]}}